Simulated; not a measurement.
{"formula": "EuMo6S8", "space_group": "R-3", "property": "Bader charges", "method": {"name": "r²SCAN, with Bader's analysis of the density", "program": "our DFT code", "known_error": "In our tests on over 100 crystals, our DFT code's and VASP's mean charges of an element differed by 0.01 e in the median, and by about 0.3 e at most, in perchlorates, where our DFT code's match a calculation with all the electrons."}, "notes": ["Sites are numbered by element in the order of the structure's list, and are given only where an element's atoms differ by 0.05 e or more.", "A Bader charge is not an oxidation state: in a salt it's usually smaller, and in an alloy it also counts how the atoms share the space.", "Our own script averages the atoms' charges, and gives any maximum of the density on a bond between two like atoms of a non-metal or metalloid to those atoms.", "Electrons between the atoms, as in an electride, count as an atom's unless the density has a maximum there.", "The remaining notes are on the crystal's structure and ground state.", "r²SCAN puts Eu's filled 4f levels too high, which narrows the gap of a compound of divalent Eu or closes it, and its volume can be 5% too small.", "r²SCAN can choose the wrong magnetic order in a metal."], "caution": "The crystal's structure or ground state is in some doubt; see the notes after the results.", "values": {"mean_charges_e": {"Eu": 1.68, "Mo": 1.01, "S": -0.97}, "charges_of_unlike_sites_e": {"S1": -0.9, "S2": -0.99}, "mean_basin_volumes_Å3": {"Eu": 19.5, "Mo": 13.3, "S": 23.0}}, "structure": {"cell": {"a": 9.221, "c": 11.525}, "sites": [["Eu", "3a", 0, 0, 0], ["Mo", "18f", 0.0152, 0.1729, 0.404], ["S", "6c", 0, 0, 0.2439], ["S", "18f", 0.0057, 0.3764, 0.2507]], "relaxed_in": "r²SCAN", "starting_structure": "a calculated one from the Materials Project"}, "ground_state": {"method": "r²SCAN", "program": "our DFT code", "energy_above_hull_meV_per_atom": 0, "magnetic_order": "ferromagnetic", "kind_of_order_is_decided_in_this_method": false}, "notes_on_the_results": {"notes": ["The remaining notes are on the crystal's structure and ground state.", "The magnetic order is undecided, since the lowest states are too close to rank with confidence.", "A distortion to a lower symmetry strains the crystal by up to 0.7% and shifts atoms by up to 0.02 Å, which is averaged out in the structure that is given.", "The ground state's Fermi level lies about 0.5 eV below a gap of about 1.1 eV, with 2 holes between them for every 15 atoms."]}, "run_times": {"this_property": ["Our DFT code, r²SCAN single point with Bader charges (15 atoms, 320 k-points, spin-polarised): 1.7 min on 16 vCPUs (AMD EPYC)."]}}